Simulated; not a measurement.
{"material": "amorphous Pb₁₄Te₈₆ oxide", "family": "optical oxide films and glasses", "design": {"base": "Te", "second": "Pb", "second_percent": 14, "third": null, "third_percent": 0, "fourth": null, "fourth_percent": 0}, "nominal_atomic_percent": {"O": 65.03, "Pb": 4.9, "Te": 30.07}, "method": "One cell of this glass, which learned potentials quenched from the melt and DFT then relaxed. One cell's values scatter about the glass's. Springs kept the hot anions from pairing. So fast a quench leaves more disorder than a real glass has, and the composition may really crystallise or unmix. VASP then calculated the cells in r²SCAN+rVV10 at one k-point, without spin. A cell counts as relaxed if no force is over 0.15 eV/Å. A learned potential proposes how the ions follow a strain or a field, and directions in which it slides are pinned. That can leave one cell's modulus a fifth too high. The moduli are Voigt's averages, an upper bound. Neighbours are counted within 1.32 times the cation's usual distance to its three nearest anions, and their means are over the cations. The mean bond length averages each kind of bond's median. The formation energy is from the elements' crystals and molecules, whose runs had their own cutoff and k-meshes, with no correction. The electrons' responses are plain r²SCAN's. The spectrum is of independent electrons on a finer mesh, with the empty bands raised by HSE06's shift. Tauc's line is fitted where α is 30,000 to 200,000 per cm, and no gap is given where it ends well below the cells' lowest transitions. The index is at 633 nm, from ε∞ in a finite field, with that spectrum's dispersion.", "check_against_measurements": {"summary": "Against measurements on dense films and bulk glasses of oxides and oxynitrides, this method's mean error, and its root-mean-square error in a change, were: density 1% low and 5% (45 cases); Young's modulus 18% low and 21% (29 cases); index 1% high and 3% (34 cases); dielectric constant κ 3% low and 37% (76 cases); Tauc gap 13% low and 23% (31 cases, and 1 with no value). Over amorphous materials of all sorts, they were 1% high and 2% for 50 bond lengths, and 1% high and 13% for 53 coordination numbers. No formation energy or thermal conductivity was compared.", "properties": {"density": {"bar": "met", "least_change_taken_as_resolved": "12%"}, "Young's modulus": {"bar": "missed, with an error in a change of 21% (23% among films), against a bar of 11% and 64% for predicting no change", "least_change_taken_as_resolved": "26%"}, "refractive index": {"bar": "missed, with an error in a change of 4.1% among films, against a bar of 3.5% and 19% for predicting no change", "least_change_taken_as_resolved": "7%"}, "dielectric constant κ": {"bar": "missed, with an error in a change of 37% (45% among films), against a bar of 15% and 90% for predicting no change", "least_change_taken_as_resolved": "57%"}, "Tauc gap": {"bar": "missed, with an error in a change of 23%, against a bar of 9% and 39% for predicting no change", "least_change_taken_as_resolved": "26%"}, "mean bond length": {"bar": "missed, with an error in a change of 2.7% among films, against a bar of 2% and 22% for predicting no change", "least_change_taken_as_resolved": "4%"}, "mean coordination number": {"bar": "missed, with an error in a change of 13% (15% among films), against a bar of 10% and 69% for predicting no change", "least_change_taken_as_resolved": "17%"}}}, "atoms_in_the_cell": {"O": 65, "Pb": 5, "Te": 30}, "density_g_per_cm3": 6.038, "youngs_modulus_gpa": 43.393, "mean_coordination": 4.343, "mean_bond_length_angstrom": 2.104, "formation_energy_ev_per_atom": -1.119, "bulk_modulus_gpa": 31.563, "shear_modulus_gpa": 17.072, "failures": [], "structure_from_the_learned_potential": {"cubic_cell_side_angstrom": 11.621, "positions_angstrom": {"O": [[10.979, 6.613, 1.514], [1.24, 4.12, 5.671], [8.71, 6.864, 6.135], [5.763, 11.181, 8.203], [6.114, 7.9, 2.612], [2.749, 9.116, 2.029], [3.086, 3.428, 10.788], [2.252, 9.088, 4.617], [10.616, 11.523, 1.557], [1.915, 10.088, 8.693], [3.145, 8.011, 7.315], [3.122, 10.189, 11.289], [4.956, 8.892, 9.679], [10.14, 2.685, 1.188], [0.087, 11.481, 6.613], [8.375, 3.589, 11.06], [8.68, 9.376, 2.653], [0.728, 9.013, 0.096], [4.176, 7.284, 0.44], [0.087, 9.066, 2.645], [10.696, 7.869, 7.873], [7.44, 2.987, 2.023], [10.676, 10.306, 9.25], [0.464, 3.575, 3.023], [5.81, 1.858, 11.59], [10.962, 5.377, 7.07], [4.508, 1.997, 8.953], [3.236, 0.995, 1.139], [8.453, 4.41, 4.339], [8.961, 5.857, 9.129], [10.595, 8.744, 5.366], [8.834, 2.632, 7.628], [6.592, 4.972, 9.392], [7.009, 1.505, 9.403], [2.433, 1.644, 6.787], [10.059, 7.795, 10.673], [8.397, 6.65, 2.758], [5.749, 4.925, 0.215], [1.678, 5.901, 10.812], [6.261, 2.377, 6.727], [3.571, 6.946, 3.336], [10.295, 1.336, 9.72], [3.317, 5.566, 5.951], [5.495, 6.647, 7.508], [2.915, 4.851, 1.575], [4.507, 0.91, 5.05], [8.621, 11.304, 5.007], [0.947, 6.951, 5.879], [3.035, 4.004, 8.112], [7.667, 9.149, 8.773], [10.63, 1.349, 3.682], [7.197, 8.252, 11.487], [6.329, 10.186, 4.008], [5.776, 3.058, 4.228], [0.843, 0.156, 11.105], [1.709, 0.308, 4.322], [3.111, 3.04, 4.021], [6.893, 10.955, 10.97], [0.618, 3.465, 9.945], [5.63, 0.496, 2.376], [10.846, 6.07, 4.276], [0.076, 2.556, 7.609], [3.253, 10.575, 6.337], [5.967, 5.658, 5.087], [8.319, 0.312, 2.594]], "Pb": [[4.37, 5.477, 9.687], [7.606, 5.084, 7.187], [2.636, 8.278, 10.15], [5.298, 9.384, 0.945], [9.687, 10.125, 7.024]], "Te": [[5.811, 9.255, 8.104], [5.407, 0.545, 10.059], [4.462, 6.058, 1.817], [6.943, 0.383, 3.968], [10.455, 3.053, 8.95], [1.815, 9.354, 6.912], [10.55, 6.999, 6.028], [3.305, 10.974, 4.435], [0.319, 0.013, 9.266], [7.519, 1.267, 7.562], [9.894, 10.997, 3.446], [2.629, 2.417, 9.02], [8.291, 2.075, 0.657], [0.734, 1.5, 5.913], [1.77, 10.631, 0.862], [9.808, 5.416, 2.839], [4.403, 2.691, 5.66], [7.471, 8.418, 3.756], [4.721, 1.996, 1.579], [1.511, 5.439, 7.02], [6.726, 4.616, 3.6], [4.581, 6.99, 5.905], [11.503, 1.618, 2.014], [10.714, 8.473, 1.05], [1.759, 7.959, 3.158], [7.429, 5.326, 11.029], [1.891, 4.491, 3.796], [8.186, 9.568, 10.663], [10.656, 6.592, 9.357], [1.502, 4.261, 11.59]]}}, "structure_relaxed_by_dft": {"cubic_cell_side_angstrom": 11.753, "positions_angstrom": {"O": [[10.909, 7.191, 1.23], [0.948, 4.584, 5.927], [8.231, 6.749, 6.509], [5.743, 11.091, 8.213], [6.614, 7.767, 2.484], [3.005, 9.436, 1.725], [3.231, 3.531, 10.668], [2.344, 8.928, 4.322], [10.774, 11.695, 1.866], [1.518, 9.542, 8.514], [3.238, 8.088, 7.062], [3.042, 10.597, 10.972], [5.06, 8.653, 9.624], [10.116, 2.742, 1.458], [11.584, 0.045, 6.827], [8.437, 3.682, 11.247], [8.979, 9.414, 2.783], [0.785, 9.324, 0.047], [4.52, 7.238, 0.381], [0.233, 9.32, 2.649], [10.147, 7.658, 8.103], [7.346, 2.784, 2.006], [10.634, 10.547, 9.442], [0.304, 3.575, 3.382], [5.955, 1.794, 11.574], [11.684, 5.284, 8.273], [4.597, 2.06, 8.749], [3.325, 1.043, 0.835], [8.139, 3.969, 5.067], [9.941, 5.612, 10.293], [10.092, 8.552, 5.571], [8.813, 2.856, 7.696], [7.238, 5.869, 9.698], [7.073, 1.411, 9.327], [2.426, 1.475, 6.922], [9.848, 8.261, 10.702], [8.952, 6.674, 3.464], [6.13, 5.103, 0.186], [1.71, 5.936, 10.893], [6.405, 1.945, 6.467], [3.755, 7.087, 3.041], [10.473, 1.454, 9.727], [3.232, 5.689, 5.736], [5.316, 6.585, 7.468], [3.312, 4.837, 1.316], [4.344, 0.897, 4.858], [8.478, 11.384, 5.081], [0.764, 7.259, 6.638], [2.85, 3.955, 7.981], [7.806, 9.287, 8.892], [10.551, 1.399, 3.927], [7.348, 8.389, 11.596], [6.416, 10.16, 3.763], [5.505, 3.101, 4.077], [0.622, 0.31, 11.323], [1.48, 0.223, 4.502], [2.795, 3.044, 4.448], [6.688, 10.93, 10.902], [0.561, 3.367, 10.317], [5.645, 0.37, 2.181], [11.729, 6.303, 3.812], [0.222, 2.578, 7.82], [3.228, 10.535, 6.205], [5.922, 5.597, 5.076], [8.399, 0.219, 2.654]], "Pb": [[4.865, 5.91, 9.988], [7.176, 4.904, 7.247], [2.621, 8.477, 10.186], [5.514, 9.373, 1.02], [9.735, 10.185, 7.203]], "Te": [[5.984, 9.214, 8.14], [5.506, 0.484, 9.965], [4.776, 5.983, 1.755], [6.901, 0.242, 3.882], [10.82, 3.358, 9.11], [1.662, 9.134, 6.684], [10.095, 6.833, 6.292], [3.133, 11.079, 4.429], [0.118, 0.156, 9.442], [7.804, 1.328, 7.512], [9.942, 11.186, 3.677], [2.759, 2.384, 8.967], [8.387, 2.144, 0.627], [0.699, 1.539, 6.102], [1.985, 11.098, 0.65], [10.423, 5.892, 2.581], [4.362, 2.616, 5.617], [7.722, 8.424, 3.809], [4.897, 1.931, 1.405], [1.664, 5.664, 7.431], [6.899, 4.481, 3.847], [4.549, 7.036, 5.823], [11.522, 1.766, 2.332], [10.943, 9.168, 1.092], [2.053, 8.1, 2.66], [7.938, 5.613, 11.395], [1.7, 4.633, 4.148], [8.303, 9.719, 10.752], [10.979, 7.057, 9.741], [1.796, 4.294, 11.688]]}}, "run_times": ["melt and quench on the learned potential PET-MAD-S 1.6 (with VASP's single points, to correct its pressure), 6 runs (100 atoms): 4,079 to 9,696 s each on 4 vCPUs (AMD EPYC, Intel Xeon).", "r²SCAN+rVV10 relaxation in VASP, 6 runs (100 atoms): 768 to 2,795 s each on 16 vCPUs (AMD EPYC).", "r²SCAN response to a field in VASP, 4 runs (100 atoms): 1,181 to 2,513 s each on 16 vCPUs (AMD EPYC, Intel Xeon).", "r²SCAN response to a field in VASP (again, by damped steps, as the Born charges had missed their sum rule), 2 runs (100 atoms): 1,858 to 5,515 s each on 16 vCPUs (AMD EPYC, Intel Xeon).", "r²SCAN+rVV10 force constants in VASP, 4 runs (100 atoms): 563 to 1,063 s each on 16 vCPUs (AMD EPYC).", "r²SCAN+rVV10 elastic constants in VASP, 6 runs (100 atoms): 1,126 to 2,428 s each on 16 vCPUs (AMD EPYC, Intel Xeon).", "HSE06 levels in VASP, 4 runs (100 atoms): 247 to 345 s each on 16 vCPUs (AMD EPYC).", "r²SCAN optical spectrum in VASP, 4 runs (100 atoms): 660 to 896 s each on 16 vCPUs (AMD EPYC)."]}